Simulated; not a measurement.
{"what": "the Si 2p and O 1s XPS lines at a defect", "defect": "a vacancy of O", "place": "3.0 Å into the amorphous SiO₂ from interface 2, strained Si₀.₅Ge₀.₅(001) under SiO₂", "stack": "SiO₂ on strained Si₀.₅Ge₀.₅(001)", "series": ["XPS lines: the O vacancy in a stack of SiO₂ on strained Si₀.₅Ge₀.₅(001), by its depth at interface 2, strained Si₀.₅Ge₀.₅(001) under SiO₂"], "model": "The clean cell has 208 atoms and is 10.9 × 10.9 Å in the plane. It repeats 18 Å of Si₀.₅Ge₀.₅ and 12 Å of amorphous SiO₂, with no vacuum. In the plane the Si₀.₅Ge₀.₅ has r²SCAN's lattice constant of Si (a = 5.444 Å). The alloy is ordered, but its atoms that bond to the film's anions are all Si, and so are those that bear H. Its band edges are those of a 16-atom cell, which in r²SCAN lay within 0.06 eV (about 10% of the gap) of the mean of six random 64-atom ones. The film is one small, fully bonded network of about 2.2 g/cm³, which stands in for the glass. The channel's atoms with one, two and three bonds to O number 2, 5 and 2 at interface 1, and 2, 5 and 0 at interface 2. The cell has the bonds of a model of SiO₂ on Si(001). That is one of 48 networks that were annealed by switching bonds under a model of springs, with six H atoms on chosen sorts of site. The learned potential PET-MAD relaxed the lowest, and r²SCAN chose among eight for a low energy, a clean gap, a small field in the channel and a usual density. The cell was aged until 47 anneals and pushes with PET-MAD proposed nothing that r²SCAN put 0.01 eV lower. r²SCAN then relaxed its atoms and its period. A real interface has many local structures, and this is only one. The disorder of so small a cell leaves a built-in field of about 0.5 V/nm in the film, in HSE06, which shifts its levels with depth.", "method": "XPS binding energies by ΔSCF in VASP 6.6.1, with plane waves to 420 eV and PAW potentials, in the screened hybrid HSE06, the meta-GGA r²SCAN and the GGA PBEsol, each self-consistent. A binding energy is the total energy with one core electron taken from one atom, less the ground state's, with the atoms held. The valence electrons relax about the hole. The hole is spherical and has no spin, and the other core electrons are frozen, so there are no multiplets, spin–orbit splittings, satellites or widths. The structures were relaxed beforehand in our DFT code's HSE06. The runs have the one k-point (¼, ¼, ¼). The electron leaves the cell, and the hole's periodic images are removed by this study's own solution of Komsa and Pasquarello's model, with the layers' calculated optical permittivities. That leaves a lone hole at its nearest interface, with the thick layer on each side going on for ever, and with any layer of under 8.5 Å between them as it is. No layer has free carriers. The defect has the lowest form that a search found near its site, from starts that were built by rule or proposed by learned potentials. It's named as it was built, and its bonds show what it became. Only a few of the added and near atoms have a hole. Most near ones were picked for a bond to an added atom or for the largest change of their potential in our DFT code, so they aren't typical. Each charge has the spin that a search for lower electronic states found in our DFT code, and keeps it with the hole. Of the charges that stayed at the defect, those given are up to three that HSE06 has lowest as the Fermi level crosses the gap of Si₀.₅Ge₀.₅, with the one at its top, and the neutral one of a bare O vacancy. None under −4 was tried, and those over +4 only for some impurities and added protons. The defect's own images are removed by that model too, with static permittivities, and its cell is lined up with the clean stack at the far atoms. The PAW files are Ge_d_GW, H, O and Si_GW. VASP's warning from BRMIX comes once, as a charged cell's run starts from neutral atoms' densities, and is harmless there. Where mixing didn't settle, a run went on by direct minimisation, and any error from FEXCP is that first try's.", "known_errors": "Against measurements, this study's HSE06 values (r²SCAN's at metals) were off on average by 0.32 eV (28.4%) in 55 shifts of atoms at interfaces or defects (with the right sign in 50 of the 51 of 0.3 eV or more), 0.33 eV (12.1%) in 16 shifts between layers (with the right sign in 16 of the 16 of 0.3 eV or more) and 0.42 eV (42% of a typical shift of 1 eV) in 38 lines counted from another element's or from a metal's Fermi level. Our marks are 25% with nine right signs in ten for each of the first two groups, and 0.5 eV for the third. By those, the first misses. Without GeO₂'s values, whose miss led us to change Ge's PAW file, the first group was 0.29 eV (26.6%) off, and the first misses. 49 more measured values have no calculated one. A measured peak's assignment to a bonding is itself often inferred, and some were measured on another shell, as Ga's and Ge's 3d. Of the shifts in the first two groups, Si's 36 were 0.20 eV (10.8%) off; O's 12 were 0.50 eV (32.1%) off. As a test of the frozen core, HSE06's shifts between gas molecules were set against all-electron ΔSCF in PySCF: Si 2p was, on average over 5 shifts, 0.26 eV (12%) too large; O 1s was, on average over 15 shifts, 0.02 eV (1%) off. In r²SCAN, a cell of twice the area moved six shifts in three clean stacks by up to 0.04 eV (4% of a shift of 1 eV), and a 4 × 4 mesh of k-points by up to 0.01. A shift between two layers includes this model's interface dipole. Its error can only be judged from the band offsets, which have the functional's own error too. In our DFT code's HSE06 its barrier for electrons from Si₀.₅Ge₀.₅ into amorphous SiO₂, as a mean over its interfaces, is 0.70 eV (23%) under one laboratory's measurement. Over this study's defects the size checks average 0.02, 0.03 and 0.07 eV at charges 0, ±1 and ±2 (about 9, 3 and 6% of the initial-state changes), though far-reaching forms have none. At ±3 and ±4, where few have one, the correction for the defect's images averages 0.4 eV (25%). No higher charge has one, so those are the least sure. ", "notes": ["A hole and its periodic images can pull an empty level under the filled ones, and the lowest state then has electrons in that level, which sudden photoemission need not put there. Where that happened or was likely, or the run didn't settle, the value is instead that of the state which direct minimisation reaches from the ground state's orbitals, with no empty bands, of which VASP warns. That is so in r²SCAN and PBEsol for Si116 in charge 0, and in r²SCAN for Si136 in charge 0.", "No value is given where the hole pulls an empty level under the filled ones, and draws electrons into it, which sudden photoemission need not do. That is so in PBEsol for Si136 in charge 0."], "conventions": "A shift is positive where the binding energy is higher, and counts from a layer's mean line in the clean stack: Si 2p from that of the Si₀.₅Ge₀.₅ and O 1s from that of the amorphous SiO₂. A mean line is that of the layer's regular inner atoms, with their mean initial state and the mean screening of up to three of them. A shift's initial-state part is that of the core's Kohn–Sham level in the ground state, and its final-state part is the rest, which comes from how the hole is screened. Each binding energy is calculated as a difference from the same line in a gas, and put on an absolute scale by the measured Si 2p at 107.3 eV in SiH₄ (as given in Ozaki, arXiv:1607.05544, 2016) and O 1s at 539.9 eV in H₂O (as given in Huang, J. Chem. Theory Comput., 20, 7990, 2024). A shift uses no measured value. The valence edge of Si₀.₅Ge₀.₅ is its bulk's, at the layer's middle in the clean stack, in each functional's own bands, and a crystal's includes spin–orbit coupling. Its distance from this cell's last filled level is our DFT code's, with r²SCAN's for PBEsol. A measurement from the Fermi level is higher by that level's height over the edge. An IAO charge is an atom's charge in our DFT code's intrinsic atomic orbitals, in HSE06, without the hole. Atoms keep their numbers in the clean stack. A depth counts from the plane that divides two layers, which an interface's own atoms can lie on either side of. Both interfaces are strained Si₀.₅Ge₀.₅(001) under SiO₂. Added atoms follow the last. A change is an atom's binding energy with the defect, less its own in the clean stack. Places in Å count from the defect's centre, with z across the layers. A size check is what a cell of twice the area, relaxed again, would add to a line's initial-state part, going by the potential at that atom in our DFT code's HSE06. The values don't include it.", "mean_lines_of_the_clean_stack": [{"line": "Si 2p", "layer": "Si₀.₅Ge₀.₅", "inner_atoms": 36, "of_which_a_hole_counts_in_the_mean": 1, "shift_eV": "the zero", "Si 2p binding energy from the valence edge of Si₀.₅Ge₀.₅, eV": {"HSE06": 99.67, "r²SCAN": 99.78, "PBEsol": 100.07}, "standard_deviation_of_their_initial_state_shifts_in_PBEsol_eV": 0.07, "slope_of_the_layer's_initial_state_shifts_along_z_in_PBEsol_eV_per_nm": -0.03, "part of the line that is screening by the other layers, in the continuum model, eV": 0.02}, {"line": "Si 2p", "layer": "amorphous SiO₂", "inner_atoms": 17, "of_which_a_hole_counts_in_the_mean": 3, "shift_eV": {"HSE06": 4.2, "r²SCAN": 4.3, "PBEsol": 3.9}, "Si 2p binding energy from the valence edge of Si₀.₅Ge₀.₅, eV": {"HSE06": 103.86, "r²SCAN": 104.08, "PBEsol": 103.98}, "standard_deviation_of_their_initial_state_shifts_in_PBEsol_eV": 0.23, "slope_of_the_layer's_initial_state_shifts_along_z_in_PBEsol_eV_per_nm": 0.69, "part of the line that is screening by the other layers, in the continuum model, eV": -0.24}, {"line": "O 1s", "layer": "amorphous SiO₂", "inner_atoms": 28, "of_which_a_hole_counts_in_the_mean": 3, "shift_eV": "the zero", "O 1s binding energy from the valence edge of Si₀.₅Ge₀.₅, eV": {"HSE06": 532.85, "r²SCAN": 533.13, "PBEsol": 533.27}, "standard_deviation_of_their_initial_state_shifts_in_PBEsol_eV": 0.15, "slope_of_the_layer's_initial_state_shifts_along_z_in_PBEsol_eV_per_nm": 0.69, "part of the line that is screening by the other layers, in the continuum model, eV": -0.24}], "the_same_atoms_in_the_clean_stack": [{"atom": "Si116", "place": "3.0 Å into the amorphous SiO₂ from interface 2", "bonds_angstrom": {"O186": 1.613, "O194": 1.618, "O165": 1.626, "O146": 1.633}, "iao_charge": 1.85, "Si 2p shift, eV": {"HSE06": 4.34, "r²SCAN": 4.44, "PBEsol": 4.03}, "parts_of_PBEsol's_shift_eV": {"initial_state": 1.76, "final_state": 2.27}}, {"atom": "Si136", "place": "3.4 Å into the amorphous SiO₂ from interface 2", "bonds_angstrom": {"O150": 1.608, "O189": 1.625, "O165": 1.627, "O162": 1.631}, "iao_charge": 1.86, "Si 2p shift, eV": {"HSE06": 4.49, "r²SCAN": 4.59, "PBEsol": 4.18}, "parts_of_PBEsol's_shift_eV": {"initial_state": 1.85, "final_state": 2.33}}, {"atom": "O189", "place": "2.2 Å into the amorphous SiO₂ from interface 2", "bonds_angstrom": {"Si136": 1.625, "Si129": 1.628}, "bond_angles_degrees": [153], "iao_charge": -0.92, "O 1s shift, eV": {"HSE06": -0.15, "r²SCAN": -0.14, "PBEsol": -0.15}, "parts_of_PBEsol's_shift_eV": {"initial_state": 0.15, "final_state": -0.3}}], "with_the_defect": [{"charge": "0", "net_spin_moment_mu_B": 0, "Fermi levels at which our DFT code's HSE06 has it lowest of the charges that stayed at the defect, in eV over the valence edge of Si₀.₅Ge₀.₅ where that layer comes nearest, in a gap of 0.74 eV": [0.0, 0.74], "place": "3.0 Å into the amorphous SiO₂ from interface 2", "new_bonds_angstrom": {"Si116–Si136": 2.63}, "atoms_with_a_hole": [{"atom": "Si116", "which": "1.3 Å from the defect's centre", "place": "3.1 Å into the amorphous SiO₂ from interface 2", "bonds_angstrom": {"O186": 1.637, "O194": 1.64, "O146": 1.649, "Si136": 2.629}, "iao_charge": 1.39, "Si 2p shift, eV": {"HSE06": 3.67, "r²SCAN": 3.73, "PBEsol": 3.42}, "parts_of_PBEsol's_shift_eV": {"initial_state": 1.74, "final_state": 1.68}, "change_eV": {"HSE06": -0.68, "r²SCAN": -0.71, "PBEsol": -0.61}, "parts_of_PBEsol's_change_eV": {"initial_state": -0.02, "final_state": -0.59}, "size_check_eV": 0.01}, {"atom": "Si136", "which": "1.4 Å from the defect's centre", "place": "3.3 Å into the amorphous SiO₂ from interface 2", "bonds_angstrom": {"O150": 1.619, "O162": 1.643, "O189": 1.654, "Si116": 2.629}, "iao_charge": 1.41, "Si 2p shift, eV": {"HSE06": 3.82, "r²SCAN": 3.9}, "change_eV": {"HSE06": -0.67, "r²SCAN": -0.69}, "size_check_eV": 0.01}, {"atom": "O189", "which": "2.6 Å from the defect's centre", "place": "2.2 Å into the amorphous SiO₂ from interface 2", "bonds_angstrom": {"Si129": 1.639, "Si136": 1.654}, "bond_angles_degrees": [157], "iao_charge": -0.91, "O 1s shift, eV": {"HSE06": -0.43, "r²SCAN": -0.43, "PBEsol": -0.43}, "parts_of_PBEsol's_shift_eV": {"initial_state": 0.12, "final_state": -0.55}, "change_eV": {"HSE06": -0.29, "r²SCAN": -0.29, "PBEsol": -0.29}, "parts_of_PBEsol's_change_eV": {"initial_state": -0.03, "final_state": -0.26}, "size_check_eV": 0.01}], "near_atoms_angstrom": {"Si116": [-0.32, 1.28, -0.05], "Si136": [0.68, -1.14, -0.28], "O186": [-1.71, 1.49, 0.79], "O150": [-0.14, -1.95, -1.43], "O162": [2.19, -0.71, -0.76], "O146": [0.87, 2.19, 0.64], "O194": [-0.61, 2.05, -1.47], "O189": [0.94, -2.31, 0.85], "O156": [1.58, 0.8, 2.66], "Si139": [2.14, 1.87, 1.6], "O184": [-0.46, -0.79, 3.28], "Si142": [3.57, 0.0, -0.34], "O207": [3.32, 1.18, 0.73], "O182": [-2.28, -1.13, -2.58], "Si141": [-1.3, -2.4, -2.46], "Si128": [-3.29, 1.74, 1.04], "Si6": [0.62, 0.31, 3.88]}, "PBEsol's initial-state changes of the near atoms' lines, with no hole, eV": {"Si116 2p": -0.02, "Si136 2p": 0.0, "O186 1s": 0.07, "O150 1s": 0.04, "O162 1s": 0.06, "O146 1s": 0.04, "O194 1s": -0.04, "O189 1s": -0.03, "O156 1s": 0.04, "Si139 2p": -0.02, "O184 1s": 0.02, "Si142 2p": -0.01, "O207 1s": -0.02, "O182 1s": -0.04, "Si141 2p": 0.04, "Si128 2p": 0.08, "Si6 2p": 0.01}}], "agreement_of_the_functionals_on_the_changes": {"margin": 0.1, "all methods": {"on_each_atom's_sign": {"agree": 3, "disagree": 0}, "on_each_pair's_order": {"agree": 2, "disagree": 0, "too_close_to_tell": 1}}, "r²SCAN against HSE06": {"on_each_atom's_sign": {"agree": 3, "disagree": 0}, "on_each_pair's_order": {"agree": 2, "disagree": 0, "too_close_to_tell": 1}, "mean_difference": -0.0167, "mean_absolute_difference_as_percent_of_the_mean_size": 3.0, "mean_absolute_difference_in_changes_between_atoms_as_percent_of_their_mean_size": 7.7}, "PBEsol against HSE06": {"on_each_atom's_sign": {"agree": 2, "disagree": 0}, "on_each_pair's_order": {"agree": 1, "disagree": 0}, "mean_difference": 0.035, "mean_absolute_difference_as_percent_of_the_mean_size": 7.2, "mean_absolute_difference_in_changes_between_atoms_as_percent_of_their_mean_size": 17.9}}, "median minutes for one hole on 32 CPUs, with each functional starting from the last one's orbitals": {"PBEsol": 4.5, "r²SCAN": 5.4, "HSE06": 28.3}, "run_times": ["single points of the ground state in VASP, in PBEsol, then r²SCAN, then HSE06, 2 runs (207 to 208 atoms): 1,834 to 3,138 s each on 32 vCPUs (AMD EPYC).", "single points with a core hole in VASP, in PBEsol, then r²SCAN, then HSE06, 13 runs (207 to 208 atoms): 1,587 to 3,830 s each on 32 vCPUs (AMD EPYC, Intel Xeon).", "single points with a core hole and no empty bands in VASP, from PBEsol's ground state, in PBEsol, then r²SCAN, 2 runs (207 atoms): 661 to 918 s each on 32 vCPUs (AMD EPYC)."]}